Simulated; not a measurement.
{"formula": "CuMn2InSe4", "space_group": "I-42m", "property": "relaxed structure and formation energy", "method": {"name": "r²SCAN+rVV10", "program": "dft", "known_error": "On compounds with a large volume per atom in our tests, it missed measured formation enthalpies by 0.06 eV per atom and volumes by 1.7% on average. Its competing phases and elements may have used any of our builds. Put on one zero, their energies agreed within 0.13 meV per atom in nine of ten, but about one magnetic run in fifty ended in another state."}, "notes": ["A learned potential took the relaxation's first steps, and DFT finished it. No distortion of lower symmetry was looked for, except any that an order of spins or orbitals brings, so the crystal may be unstable against one.", "The hull is built from a list of measured and predicted phases of these elements, in the same method. Most of those were relaxed by a learned potential and then loosely by DFT, which in a few left the potential's cell as it was.", "In our tests the cohesive energies of 22 transition metals missed by 0.4 eV per atom on average, and a compound carries its elements' errors in proportion.", "Our list of phases has no other structure of this formula, so none was compared.", "The relaxed crystal is itself among the listed phases, one from the Materials Project.", "Without a U, the gap in r²SCAN+rVV10 of a compound with moments on an open d shell can be several times too narrow.", "r²SCAN+rVV10 can choose the wrong magnetic order, or give one to a crystal that really has none."], "structure": {"cell": {"a": 5.783, "c": 11.627}, "sites": [["Cu", "2a", 0, 0, 0], ["Mn", "4d", 0, 0.5, 0.25], ["In", "2b", 0, 0, 0.5], ["Se", "8i", 0.2359, 0.2359, 0.1246]], "relaxed_in": "r²SCAN+rVV10", "before_relaxation": {"source": "a calculated one from the Alexandria database", "space_group": "I-42m", "cell": {"a": 5.895, "c": 11.723}, "sites": [["Cu", "2a", 0, 0, 0], ["Mn", "4d", 0, 0.5, 0.25], ["In", "2b", 0, 0, 0.5], ["Se", "8i", 0.2355, 0.2355, 0.1252]]}}, "values": {"formation_energy_eV_per_atom": -0.717, "energy_above_hull_meV_per_atom": 17, "cohesive_energy_eV_per_atom": 3.78, "band_gap_eV": 1.2, "gap_is_direct": true, "least_direct_gap_eV": 1.2, "density_g_per_cm3": 5.16, "volume_Å3_per_atom": 24.3, "magnetic_order": "antiferromagnetic", "kind_of_order_is_decided_in_this_method": true, "net_moment_μB_per_formula_unit": 0.0, "dimensions_of_bonding": 3, "is_polar": false, "nearest_neighbours_Å": {"Cu–Se": 2.41, "Mn–Se": 2.51, "In–Se": 2.6}, "neighbours": {"Cu": "4 Se at 2.41 Å [CuSe₄ tetrahedron]", "Mn": "4 Se at 2.51 Å [MnSe₄ tetrahedron]", "In": "4 Se at 2.60 Å [InSe₄ tetrahedron]", "Se": "1 Cu at 2.41 Å, 2 Mn at 2.51 Å and 1 In at 2.60 Å"}, "lowest_mixture_of_other_formulas": [{"formula": "MnSe", "space_group": "P6_3/mmc", "share_of_atoms": 0.5, "formation_energy_eV_per_atom": -0.93, "structure_is_from": "the Materials Project"}, {"formula": "CuInSe2", "space_group": "I-42d", "share_of_atoms": 0.5, "formation_energy_eV_per_atom": -0.537, "structure_is_from": "the Materials Project"}], "energy_above_that_mixture_meV_per_atom": 17}, "notes_on_the_results": {"notes": ["Through its 4 Se, Cu shares corners with 8 Mn and 4 In. Through its 4 Se, Mn shares corners with 4 Cu, 4 Mn (Mn–Se–Mn 109°) and 4 In. Through its 4 Se, In shares corners with 4 Cu and 8 Mn.", "The formation energy is relative to fcc Cu, antiferromagnetic δ-Mn (lower in r²SCAN+rVV10 than its usual form), fcc In and trigonal Se.", "The band gap is direct, at Γ. The valence bands are as high at a point near k = (0.09, 0.07, 0), to within 0.01 eV. Here k is in the reciprocal axes of the conventional cell."]}, "run_times": {"relaxation_and_ground_state": ["The learned potential PET-OMat, first guess at the structure, which DFT may not use (8 atoms): 11 s on 4 vCPUs (Intel Xeon).", "r²SCAN+rVV10 single point, 11 runs (spin-polarised): from 12 s (8 atoms, 75 k-points, light settings) to 37 s (8 atoms, 200 k-points) on 4 vCPUs (AMD EPYC), summing to 4.1 min.", "r²SCAN+rVV10 single point, 3 runs (16 atoms, spin-polarised, light settings): from 12 s (54 k-points) to 15 s (64 k-points) on 16 vCPUs (AMD EPYC), summing to 40 s.", "r²SCAN+rVV10 relaxation, 2 runs (8 atoms, spin-polarised, 5 steps): 13 s (5×5×5 k-mesh) and 16 s (75 k-points) on 16 vCPUs (AMD EPYC).", "r²SCAN+rVV10 single point with band energies, 4 runs (8 atoms, 200 k-points, spin-polarised): from 9 s (bands at 4 k-points) to 17 s (bands at 62 k-points) on 16 vCPUs (AMD EPYC), summing to 54 s.", "Together these used 50 vCPU-minutes."]}}